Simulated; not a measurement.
{"formula": "UOAt", "space_group": "P4/nmm", "property": "magnetic ground state among collinear orders", "method": {"name": "r²SCAN+rVV10", "program": "dft", "known_error": "On compounds of Ce, Yb and the actinides in our tests, it told rightly whether a magnet has a net moment or is an antiferromagnet in 29 of 41, and gave moments to 30 of 43 that have no magnetic order."}, "notes": ["The moments are spins alone, and a site's is that within a sphere whose radius is about 0.4 of its atom's shortest bond.", "The values with spin–orbit coupling rest on a further run, with no atom moved and the spins started along c. All the others leave it out. A small change in an actinide's spin doesn't show that the coupling matters little.", "Nearly all the compounds of At from which the hull is built are copies of like elements' compounds, so a missing competing phase is likelier than usual.", "Spin–orbit coupling, left out unless a result names it, is strong in At. In our r²SCAN tests it raised four astatides' formation energies by 0.2 eV per At atom, lowered KAtF₄'s by as much, and narrowed the astatides' gaps by up to 0.9 eV.", "A partly filled 5f shell has several states in r²SCAN, and a calculation can end in one that is up to 0.1 eV per atom above the lowest, with another gap and another ranking of the magnetic orders.", "The moments on uranium are the spins alone, without the orbital moment, which opposes the spin and is usually as large or larger. The real moments on uranium, and their order, may be quite different, or they may vanish.", "r²SCAN puts the filled 5f levels of uranium too high and the empty ones too low, so the real gap may be much wider than r²SCAN's.", "With spin–orbit coupling a gap in r²SCAN+rVV10 is usually too narrow, so it needn't be nearer the real one than the gap without."], "caution": "Some of these results are doubtful; see the notes after them.", "structure": {"origin_choice": 2, "cell": {"a": 4.071, "c": 9.523}, "sites": [["U", "2c", 0.25, 0.25, 0.1271], ["O", "2a", 0.75, 0.25, 0], ["At", "2c", 0.25, 0.25, 0.6697]], "relaxed_in": "r²SCAN+rVV10", "starting_structure": "a guess, made by putting other elements into another crystal's structure, with its cell estimated from like compounds, by learned potentials and a fit to DFT's volumes"}, "values": {"magnetic_order": "ferromagnetic", "kind_of_order_is_decided_in_this_method": false, "net_moment_μB_per_formula_unit": 3.0, "magnetisation_T": 0.44, "site_moments_μB": {"U": 2.36, "O": [0.0, -0.04]}, "with_spin_orbit": {"sizes_of_spin_moments_μB": {"U": 2.24}, "net_spin_moment_μB_per_formula_unit": 2.89}, "without_it_on_the_same_k_points": {"sizes_of_spin_moments_μB": {"U": 2.36}, "net_spin_moment_μB_per_formula_unit": 3.0}, "list_of_orders": [{"order": "spins opposed in 1/4 of the U–U pairs at 3.76 Å, 1/4 at 4.07 Å and 1/4 at 7.63 Å", "energy_meV_per_magnetic_atom": -8.5}, {"order": "parallel spins", "energy_meV_per_magnetic_atom": 0}, {"order": "spins opposed in 1/4 of the U–U pairs at 3.76 Å, half at 4.07 Å and 1/4 at 7.63 Å", "energy_meV_per_magnetic_atom": 0.2}, {"order": "spins opposed in none of the U–U pairs at 3.76 Å, none at 4.07 Å and all at 7.63 Å", "energy_meV_per_magnetic_atom": 0.4}, {"order": "spins opposed in all of the U–U pairs at 3.76 Å, none at 4.07 Å and none at 7.63 Å", "energy_meV_per_magnetic_atom": 8.7}]}, "ground_state": {"method": "r²SCAN+rVV10", "program": "dft", "energy_above_hull_meV_per_atom": 0}, "notes_on_the_results": {"notes": ["By their coarse meshes of k-points, the list's energies can be several meV off.", "The magnetic order is undecided, since an order that lay near or below parallel spins in rougher runs has no final run on this structure. The values are for the lowest that has one.", "This is the lowest state found from nine collinear starts. The list's distances and energies, per U, are from rougher runs with fewer k-points, on the structure to which parallel spins first relaxed. With the two compared states relaxed and with the full k-points, the best other state (spins opposed in half of the pairs at 3.76 Å, 3/8 at 4.07 Å and half at 7.63 Å) lies 4.2 meV per U higher. The list leaves out further states, from +2.2 up.", "Parallel spins gain 9.7 meV per U by a distortion that changes the crystal's symmetry, to which an opposed order led. Much of that gain may come from another filling of the f orbitals, and not from the atoms' moves.", "A distortion to a lower symmetry strains the crystal by up to 0.3% and shifts atoms by up to 0.03 Å, which is averaged out in the structure that is given. Before that averaging, 5/8 of U has 4 O at 2.36 Å, 1/8 has 4 O (2 at 2.36 and 2 at 2.41 Å) and 1/4 has 4 O (2 at 2.36, 1 at 2.37 and 1 at 2.39 Å).", "Another order, which lay 0.4 meV per U above parallel spins in the rougher runs, has no final run on this state's structure. So their lead may be smaller."]}}